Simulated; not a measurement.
{"formula": "Na2Ca2(CO3)3", "space_group": "Amm2", "property": "Bader charges", "method": {"name": "r²SCAN, with Bader's analysis of the density", "program": "our DFT code", "known_error": "In our tests on over 100 crystals, our DFT code's and VASP's mean charges of an element differed by 0.01 e in the median, and by about 0.3 e at most, in perchlorates, where our DFT code's match a calculation with all the electrons."}, "notes": ["A Bader charge is not an oxidation state: in a salt it's usually smaller, and in an alloy it also counts how the atoms share the space.", "Our own script averages the atoms' charges, and gives any maximum of the density on a bond between two like atoms of a non-metal or metalloid to those atoms.", "The remaining notes are on the crystal's structure and ground state.", "The gap in r²SCAN is typically 20 to 30% too narrow, by our tests."], "values": {"mean_charges_e": {"Na": 0.9, "Ca": 1.65, "C": 2.36, "O": -1.35}, "mean_basin_volumes_Å3": {"Na": 8.2, "Ca": 11.4, "C": 3.3, "O": 15.1}}, "structure": {"cell": {"a": 4.945, "b": 11.005, "c": 7.072}, "sites": [["Na", "2a", 0, 0, 0], ["Na", "2b", 0.5, 0, 0.3114], ["Ca", "4d", 0, 0.2162, 0.3846], ["C", "2a", 0, 0, 0.6123], ["C", "4e", 0.5, 0.2051, 0.0576], ["O", "2a", 0, 0, 0.4273], ["O", "4d", 0, 0.1018, 0.6992], ["O", "4e", 0.5, 0.1957, 0.4636], ["O", "8f", 0.2735, 0.1547, 0.1023]], "relaxed_in": "r²SCAN", "starting_structure": "a measured one from the Crystallography Open Database"}, "ground_state": {"method": "r²SCAN", "program": "our DFT code", "energy_above_hull_meV_per_atom": 0, "magnetic_order": "none"}, "notes_on_the_results": {"notes": ["The basins leave out 4% of the cell, where the density is under 0.001 electrons per bohr³."]}, "run_times": {"this_property": ["Our DFT code, r²SCAN single point with Bader charges (16 atoms, 192 k-points): 24 s on 4 vCPUs (AMD EPYC)."]}}